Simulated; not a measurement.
{"material": "amorphous Si₃₉N₃₆C₂₅ at 3.017 g/cm³", "family": "covalent amorphous films", "design": {"base": "Si", "second": "C", "second_percent": 25, "third": "N", "third_percent": 36, "fourth": null, "fourth_percent": 0, "packing": 102}, "nominal_atomic_percent": {"C": 25.0, "N": 36.0, "Si": 39.0}, "method": "One cell of this glass, which learned potentials quenched from the melt and DFT then relaxed. One cell's values scatter about the glass's. Springs hindered gas molecules from forming while it was hot, and where there is Si they also hinder any O from bonding to C or H. The density is an input. So fast a quench leaves far more dangling bonds than a real film has, and the composition may really crystallise or unmix. VASP then calculated the cells in r²SCAN+rVV10 at one k-point, without spin. A cell counts as relaxed if no force is over 0.15 eV/Å. A learned potential proposes how the ions follow a strain or a field, and directions in which it slides are pinned. That can leave one cell's modulus a fifth too high. The moduli are Voigt's averages, an upper bound. Neighbours are counted within 0.4 Å of the sum of their covalent radii but not across four-membered rings, and their means are over the atoms other than hydrogen. The mean bond length averages each kind of bond's median, and leaves out bonds to hydrogen. The formation energy is from the elements' crystals and molecules, whose runs had their own cutoff and k-meshes, with no correction. The electrons' responses are plain r²SCAN's. The spectrum is of independent electrons on a finer mesh, with the empty bands raised by HSE06's shift. The index is at 633 nm, from ε∞ in a finite field, with that spectrum's dispersion. A defect's absorption can pull a cell's index below √ε∞.", "check_against_measurements": {"summary": "Against measurements on deposited films, at their measured densities, this method's mean error, and its root-mean-square error in a change, were: Young's modulus 15% high and 31% (9 cases, and 4 with no value); index 31% high and 76% (10 cases, and 7 with no value); dielectric constant κ 4% low and 23% (13 cases, and 1 with no value). Over amorphous materials of all sorts, they were 1% high and 2% for 50 bond lengths, and 1% high and 13% for 53 coordination numbers. The index did no better than predicting no change. No formation energy or thermal conductivity was compared.", "properties": {"Young's modulus": {"bar": "missed, with an error in a change of 31%, against a bar of 22% and 143% for predicting no change", "least_change_taken_as_resolved": "37%"}, "dielectric constant κ": {"bar": "missed, with an error in a change of 23%, against a bar of 15% and 40% for predicting no change", "least_change_taken_as_resolved": "27%"}, "mean bond length": {"bar": "missed, with an error in a change of 2.7% among films, against a bar of 2% and 22% for predicting no change", "least_change_taken_as_resolved": "4%"}, "mean coordination number": {"bar": "missed, with an error in a change of 13% (15% among films), against a bar of 10% and 69% for predicting no change", "least_change_taken_as_resolved": "17%"}}, "failed": {"refractive index": "an error in a change of 76%, against a bar of 3.5% and 18% for predicting no change"}}, "doubts": ["Its gap in r²SCAN is under 0.25 eV on the spectrum's finer mesh, and defect levels often inflate such a cell's ε∞, which here is 6.3."], "atoms_in_the_cell": {"C": 25, "N": 36, "Si": 39}, "density_g_per_cm3": 3.017, "youngs_modulus_gpa": 292.921, "mean_coordination": 3.58, "mean_bond_length_angstrom": 1.751, "formation_energy_ev_per_atom": -0.471, "pressure_gpa": 1.416, "static_dielectric_constant": 11.102, "refractive_index": 2.339, "bulk_modulus_gpa": 192.344, "shear_modulus_gpa": 117.527, "electronic_dielectric_constant": 6.336, "hse06_gap_between_levels_at_gamma_ev": 0.681, "failures": [], "structure_from_the_learned_potential": {"cubic_cell_side_angstrom": 10.15, "positions_angstrom": {"C": [[3.421, 1.532, 8.281], [5.391, 8.466, 2.814], [1.575, 7.407, 8.213], [0.487, 9.76, 7.135], [3.431, 4.886, 4.31], [3.656, 4.956, 2.914], [2.662, 0.424, 7.529], [8.668, 1.224, 8.52], [4.421, 3.429, 5.936], [2.462, 8.159, 5.464], [6.19, 5.399, 0.781], [3.693, 1.859, 1.14], [3.982, 6.036, 5.001], [7.567, 5.744, 1.299], [6.755, 3.631, 3.249], [3.173, 3.661, 5.083], [5.251, 5.735, 5.479], [8.201, 6.953, 1.307], [5.491, 4.342, 5.757], [3.069, 7.07, 4.657], [4.564, 2.821, 1.687], [2.48, 5.226, 2.054], [4.796, 7.61, 2.107], [1.308, 0.128, 8.174], [4.204, 1.768, 2.697]], "N": [[1.646, 2.551, 2.559], [7.599, 4.173, 8.232], [8.114, 5.448, 5.626], [6.278, 2.019, 7.589], [4.828, 3.875, 8.965], [7.352, 2.935, 0.517], [6.665, 0.711, 4.178], [4.393, 9.682, 5.038], [0.835, 5.345, 6.201], [6.965, 6.804, 7.45], [3.055, 9.3, 10.107], [5.758, 0.657, 9.888], [8.757, 10.109, 5.684], [9.391, 8.816, 3.164], [7.079, 8.132, 4.865], [0.696, 7.654, 0.872], [8.993, 8.631, 9.105], [2.534, 4.546, 0.757], [2.018, 0.874, 4.601], [10.149, 6.245, 3.442], [8.129, 2.689, 5.737], [6.258, 8.044, 9.819], [2.286, 4.492, 8.272], [2.354, 8.817, 2.675], [1.067, 2.47, 9.76], [9.664, 5.949, 8.559], [1.1, 2.542, 6.779], [3.882, 6.557, 9.678], [7.898, 10.037, 1.143], [9.134, 1.387, 3.305], [9.706, 3.867, 1.953], [0.375, 3.824, 4.304], [0.453, 0.238, 1.02], [6.989, 9.48, 7.576], [9.684, 7.573, 5.748], [4.473, 8.353, 7.765]], "Si": [[0.032, 2.658, 3.08], [0.072, 7.474, 9.34], [8.023, 3.992, 1.777], [8.194, 5.654, 7.707], [0.738, 4.844, 2.846], [3.473, 4.898, 9.471], [5.27, 6.921, 0.452], [3.203, 7.957, 8.931], [1.106, 5.673, 7.854], [6.786, 6.703, 5.734], [6.043, 1.785, 2.986], [9.719, 7.383, 2.231], [2.812, 2.197, 3.797], [1.693, 9.133, 1.107], [8.171, 1.231, 4.803], [6.776, 0.713, 8.513], [0.994, 8.111, 6.537], [1.93, 2.785, 8.301], [6.451, 4.019, 9.598], [4.027, 0.684, 9.904], [5.317, 4.399, 2.229], [2.087, 2.846, 0.947], [6.827, 1.274, 0.96], [3.664, 9.192, 6.533], [1.424, 0.928, 6.227], [0.195, 0.982, 9.543], [8.791, 9.759, 7.531], [7.186, 3.966, 5.072], [9.774, 5.975, 5.123], [5.912, 9.337, 4.328], [1.384, 3.828, 5.674], [3.004, 7.119, 2.782], [4.72, 2.672, 7.61], [6.154, 8.142, 8.13], [7.901, 2.625, 7.495], [2.753, 9.493, 4.207], [9.272, 0.064, 2.166], [7.805, 8.498, 0.267], [8.766, 8.681, 4.799]]}}, "structure_relaxed_by_dft": {"cubic_cell_side_angstrom": 10.15, "positions_angstrom": {"C": [[3.429, 1.547, 8.297], [5.434, 8.556, 2.732], [1.563, 7.407, 8.223], [0.503, 9.74, 7.15], [3.415, 4.916, 4.27], [3.694, 5.099, 2.901], [2.667, 0.45, 7.555], [8.671, 1.225, 8.508], [4.402, 3.402, 5.874], [2.429, 8.167, 5.492], [6.189, 5.382, 0.772], [3.705, 1.823, 1.186], [4.013, 6.046, 4.966], [7.561, 5.74, 1.297], [6.762, 3.641, 3.248], [3.113, 3.691, 5.06], [5.261, 5.744, 5.458], [8.202, 6.953, 1.315], [5.469, 4.324, 5.729], [3.046, 7.061, 4.661], [4.677, 2.777, 1.695], [2.464, 5.225, 2.024], [4.82, 7.664, 2.091], [1.359, 0.114, 8.168], [4.168, 1.687, 2.716]], "N": [[1.623, 2.583, 2.585], [7.598, 4.17, 8.232], [8.094, 5.445, 5.619], [6.285, 2.024, 7.57], [4.836, 3.871, 8.963], [7.387, 2.926, 0.51], [6.66, 0.76, 4.198], [4.402, 9.588, 4.982], [0.794, 5.334, 6.237], [6.979, 6.822, 7.454], [3.024, 9.3, 10.086], [5.765, 0.658, 9.883], [8.799, 10.12, 5.681], [9.394, 8.813, 3.165], [7.089, 8.144, 4.858], [0.679, 7.66, 0.868], [8.986, 8.627, 9.095], [2.539, 4.527, 0.751], [2.032, 0.864, 4.623], [0.001, 6.244, 3.455], [8.151, 2.697, 5.734], [6.258, 8.046, 9.815], [2.303, 4.5, 8.27], [2.365, 8.788, 2.668], [1.087, 2.461, 9.762], [9.651, 5.949, 8.583], [1.101, 2.532, 6.798], [3.886, 6.558, 9.684], [7.896, 10.034, 1.147], [9.137, 1.385, 3.304], [9.703, 3.88, 1.956], [0.319, 3.835, 4.338], [0.456, 0.232, 1.024], [6.99, 9.489, 7.574], [9.663, 7.56, 5.757], [4.46, 8.37, 7.765]], "Si": [[0.01, 2.677, 3.09], [0.063, 7.466, 9.348], [8.016, 3.992, 1.798], [8.182, 5.656, 7.725], [0.753, 4.846, 2.86], [3.49, 4.893, 9.478], [5.284, 6.912, 0.457], [3.191, 7.947, 8.936], [1.091, 5.669, 7.882], [6.785, 6.705, 5.736], [5.998, 1.809, 2.95], [9.721, 7.37, 2.237], [2.811, 2.211, 3.797], [1.697, 9.116, 1.114], [8.178, 1.244, 4.803], [6.771, 0.727, 8.507], [0.969, 8.089, 6.539], [1.953, 2.797, 8.307], [6.459, 4.004, 9.608], [4.031, 0.687, 9.93], [5.291, 4.385, 2.228], [2.119, 2.818, 0.971], [6.814, 1.284, 0.974], [3.664, 9.166, 6.498], [1.406, 0.926, 6.224], [0.187, 0.99, 9.561], [8.789, 9.748, 7.541], [7.171, 3.954, 5.064], [9.754, 5.941, 5.125], [5.952, 9.371, 4.303], [1.363, 3.831, 5.693], [3.035, 7.072, 2.819], [4.727, 2.691, 7.569], [6.151, 8.151, 8.128], [7.903, 2.633, 7.48], [2.739, 9.466, 4.201], [9.265, 0.062, 2.171], [7.802, 8.502, 0.275], [8.776, 8.679, 4.798]]}}, "run_times": ["melt and quenches on learned NEPs in LAMMPS, and an anneal on PET-MAD-S 1.6, 6 runs (100 atoms): 4,977 to 6,386 s each on 4 vCPUs (AMD EPYC).", "r²SCAN+rVV10 relaxation in VASP, 6 runs (100 atoms): 270 to 1,235 s each on 16 vCPUs (AMD EPYC).", "r²SCAN response to a field in VASP, 4 runs (100 atoms): 714 to 2,100 s each on 16 vCPUs (AMD EPYC, Intel Xeon).", "r²SCAN+rVV10 force constants in VASP, 3 runs (100 atoms): 500 to 852 s each on 16 vCPUs (AMD EPYC).", "r²SCAN+rVV10 elastic constants in VASP, 6 runs (100 atoms): 729 to 1,078 s each on 16 vCPUs (AMD EPYC).", "HSE06 levels in VASP, 4 runs (100 atoms): 91 to 131 s each on 16 vCPUs (AMD EPYC).", "r²SCAN optical spectrum in VASP, 4 runs (100 atoms): 258 to 510 s each on 16 vCPUs (AMD EPYC).", "r²SCAN+rVV10 force constants in VASP, with no result: 370 s on 16 vCPUs (AMD EPYC)."]}